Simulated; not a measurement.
{"formula": "Ca2Tc3O8", "space_group": "C2/m", "property": "band gap", "method": {"name": "HSE06, without phonons or spin–orbit coupling", "program": "dft", "known_error": "In our one test on a magnet of a 4d or 5d metal HSE06's gap was about 2 eV wider than the measured one, and in 44 magnetic insulators of 3d metals it missed by 0.7 eV on average."}, "notes": ["Whether the gap is direct is judged in the zone of the magnetic cell, which is twice as large as the crystal's primitive cell and folds its bands.", "Excitations within a partly filled d shell can absorb light far below this gap.", "The remaining notes are on the crystal's structure and ground state.", "r²SCAN can choose the wrong magnetic order, or give one to a crystal that really has none."], "values": {"band_gap_eV": 3.11, "gap_type": "indirect", "least_direct_gap_eV": 3.15}, "structure": {"cell": {"a": 11.542, "b": 5.802, "c": 5.261, "beta": 111.24}, "sites": [["Ca", "4i", 0.2658, 0, 0.8247], ["Tc", "2a", 0, 0, 0], ["Tc", "4h", 0, 0.285, 0.5], ["O", "4i", 0.0935, 0, 0.4107], ["O", "4i", 0.3788, 0, 0.5481], ["O", "8j", 0.1048, 0.2332, 0.8948]], "relaxed_in": "r²SCAN", "starting_structure": "a guess, made by putting other elements into another crystal's structure, and relaxing or resizing it with learned potentials"}, "ground_state": {"method": "r²SCAN", "program": "dft", "energy_above_hull_meV_per_atom": 29, "band_gap_eV": 1.76, "magnetic_order": "antiferromagnetic"}, "run_times": {"this_property": ["HSE06 single point with band energies (26 atoms, 24 k-points, bands at 7 k-points, spin-polarised): 2.3 min on 16 vCPUs (Intel Xeon)."]}}